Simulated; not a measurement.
{"formula": "Cs2US2F2", "space_group": "C2/m", "property": "altermagnetism and spin splitting", "method": {"name": "r²SCAN+rVV10", "program": "dft", "known_error": "Its classing of a given order agreed with a second analysis for all 137 antiferromagnets in our tests, so it is as sure as the calculated order and structure."}, "notes": ["These values belong to the calculated collinear order, which may well not be the real one, and another order would have others.", "In the calculated order, spins are opposed in half of the U–U pairs at 4.08 Å. The real crystal's pattern can be another.", "The values leave out spin–orbit coupling.", "The remaining notes are on the crystal's structure and ground state.", "A partly filled 5f shell has several states in r²SCAN, and a calculation can end in one that is up to 0.1 eV per atom above the lowest, with another gap and another ranking of the magnetic orders.", "The moments on uranium are the spins alone, without the orbital moment, which opposes the spin and is usually as large or larger. The real moments on uranium, and their order, may be quite different, or they may vanish.", "r²SCAN puts the filled 5f levels of uranium too high and the empty ones too low, so the real gap may be much wider than r²SCAN's.", "With spin–orbit coupling a gap in r²SCAN+rVV10 is usually too narrow, so it needn't be nearer the real one than the gap without.", "r²SCAN+rVV10 can choose the wrong magnetic order, or give one to a crystal that really has none."], "caution": "The crystal's structure or ground state is in some doubt; see the notes after the results.", "values": {"is_altermagnet": false, "largest_spin_moment_within_a_sphere_μB": 1.63}, "structure": {"cell": {"a": 13.763, "b": 4.08, "c": 7.931, "beta": 119.02}, "sites": [["Cs", "4i", 0.1699, 0, 0.6832], ["U", "2a", 0, 0, 0], ["S", "4i", 0.4559, 0, 0.7432], ["F", "4i", 0.1723, 0, 0.0649]], "relaxed_in": "r²SCAN+rVV10", "starting_structure": "a guess, made by putting other elements into another crystal's structure, and relaxing or resizing it with learned potentials"}, "ground_state": {"method": "r²SCAN+rVV10", "program": "dft", "energy_above_hull_meV_per_atom": 0, "magnetic_order": "antiferromagnetic", "kind_of_order_is_decided_in_this_method": false}, "notes_on_the_results": {"notes": ["It isn't an altermagnet, since a translation takes one spin's atoms to the other's, which makes the two spins' bands the same at every k-point. None of the orders that were searched is one.", "The remaining notes are on the crystal's structure and ground state.", "In its magnetic order, a distortion strains the crystal by up to 0.3%, which is averaged out in the structure that is given."]}}